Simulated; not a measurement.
{"formula": "La2CoGa10", "space_group": "I4/mmm", "property": "relaxed structure and formation energy", "method": {"name": "r²SCAN", "program": "dft", "known_error": "On alloys and other crystals with few anions or none in our tests, it missed measured formation enthalpies by 0.05 eV per atom and volumes by 1.5% on average. Its competing phases and elements may have used any of our builds. Put on one zero, their energies agreed within 0.13 meV per atom in nine of ten, but about one magnetic run in fifty ended in another state."}, "notes": ["A learned potential took the relaxation's first steps, and DFT finished it. No distortion of lower symmetry was looked for, except any that an order of spins or orbitals brings, so the crystal may be unstable against one.", "The hull is built from a list of measured and predicted phases of these elements, in the same method. Most of those were relaxed by a learned potential and then loosely by DFT, which in a few left the potential's cell as it was.", "In our tests the cohesive energies of 22 transition metals missed by 0.4 eV per atom on average, and a compound carries its elements' errors in proportion.", "The states at the Fermi level are averaged over about 0.1 eV.", "A label such as Ga1 counts that element's sites, in the structure's order.", "The formation energy is relative to double hcp La, ferromagnetic fcc Co (lower in r²SCAN than its usual form) and α-Ga.", "Our list of phases has no other structure of this formula, so none was compared.", "r²SCAN puts the magnetic metals Cr, Fe and Co too low in energy beside many of their compounds, so one that has been made can seem unstable, most of all where that element is among its competing phases. In our tests, the formation energies of CoSb, Co₂P, Zr₂Co, HfCo₂, FeGe, FeSi and Cr₃Si lay about 0.1 to 0.2 eV per atom above measured ones, but those of Pt's alloys with Cr or Fe (CrPt₃, FePt, FePt₃ and Fe₃Pt) lay about as far below."], "structure": {"cell": {"a": 4.297, "c": 26.549}, "sites": [["La", "4e", 0, 0, 0.1413], ["Co", "2a", 0, 0, 0], ["Ga", "4d", 0, 0.5, 0.25], ["Ga", "4e", 0, 0, 0.304], ["Ga", "4e", 0, 0, 0.3961], ["Ga", "8g", 0, 0.5, 0.0472]], "relaxed_in": "r²SCAN", "before_relaxation": {"source": "a guess, made by putting other elements into another crystal's structure, and relaxing or resizing it with learned potentials", "space_group": "I4/mmm", "cell": {"a": 4.28, "c": 26.703}, "sites": [["La", "4e", 0, 0, 0.1403], ["Co", "2a", 0, 0, 0], ["Ga", "4d", 0, 0.5, 0.25], ["Ga", "4e", 0, 0, 0.3043], ["Ga", "4e", 0, 0, 0.396], ["Ga", "8g", 0, 0.5, 0.047]]}}, "values": {"formation_energy_eV_per_atom": -0.498, "energy_above_hull_meV_per_atom": 0, "cohesive_energy_eV_per_atom": 3.65, "band_gap_eV": 0.0, "states_at_fermi_level_per_eV_per_atom": 0.28, "unenhanced_sommerfeld_coefficient_mJ_per_K2_per_mol_of_atoms": 0.65, "density_g_per_cm3": 7.0, "volume_Å3_per_atom": 18.85, "magnetic_order": "none", "dimensions_of_bonding": 3, "is_polar": false, "nearest_neighbours_Å": {"Ga–Ga": 2.45, "Co–Ga": 2.49, "La–Ga": 3.2}, "neighbours": {"La": "16 Ga at 3.20 to 3.60 Å", "Co": "8 Ga at 2.49 Å [cube]", "Ga1": "8 Ga (4 at 2.58 and 4 at 3.04 Å) and 4 La at 3.60 Å [distorted cuboctahedron]", "Ga2": "5 Ga (1 at 2.45 and 4 at 2.58 Å) and 4 La at 3.37 Å", "Ga3": "5 Ga (1 at 2.45 and 4 at 2.62 Å) and 4 La at 3.20 Å", "Ga4": "2 Co at 2.49 Å, 7 Ga (1 at 2.51, 2 at 2.62 and 4 at 3.04 Å) and 2 La at 3.30 Å"}, "shortest_distances_of_other_pairs_Å": {"La–Co": 3.75}, "lowest_mixture_of_other_formulas": [{"formula": "LaGa3", "space_group": "C2/m", "share_of_atoms": 0.513, "formation_energy_eV_per_atom": -0.682, "structure_is_by_analogy": true}, {"formula": "CoGa3", "space_group": "P4_2/mnm", "share_of_atoms": 0.308, "formation_energy_eV_per_atom": -0.187, "structure_is_from": "the Materials Project"}, {"formula": "LaGa6", "space_group": "C2/m", "share_of_atoms": 0.179, "formation_energy_eV_per_atom": -0.419, "structure_is_from": "our own calculations"}], "energy_above_that_mixture_meV_per_atom": -16}, "notes_on_the_results": {"notes": ["The relaxed crystal is itself among the listed phases, one built by analogy with a form of La₂NiGa₁₀.", "No lower state came from starting with parallel or opposed spins."]}, "run_times": {"relaxation_and_ground_state": ["The learned potential PET-OMat, first guess at the structure, which DFT may not use (13 atoms): 8 s on 4 vCPUs (AMD EPYC).", "r²SCAN single point, 6 runs (13 atoms): from 9 s (128 k-points, light settings) to 30 s (400 k-points) on 4 vCPUs (AMD EPYC), summing to 2.1 min.", "r²SCAN single point, 3 runs (26 atoms, spin-polarised, light settings): from 12 s (64 k-points) to 26 s (100 k-points) on 16 vCPUs (AMD EPYC), summing to 54 s.", "r²SCAN relaxation, 2 runs (13 atoms): 12 s (144 k-points, 6 steps) and 18 s (400 k-points, 5 steps) on 16 vCPUs (AMD EPYC).", "r²SCAN single point with band energies (13 atoms, 243 k-points, bands at 127 k-points): 14 s on 16 vCPUs (AMD EPYC).", "Together these used 35 vCPU-minutes."]}}